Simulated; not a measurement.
{"material": "ZnO with Cd on 8.33% of the cation sites, as a (0001) film at -3% biaxial strain", "series": ["ZnO with 4 X on cation sites, in a cell of 48 formula units, as a film at -3% strain: the element X changes", "ZnO with 4 Cd on cation sites, in a cell of 48 formula units, as a film: the strain changes", "ZnO with n Cd on cation sites, in a cell of 48 formula units, as a film at -3% strain: the number n changes"], "method": "Plane-wave PAW DFT in our DFT code, with static nuclei, in a neutral periodic cell of 48 formula units, Zn44Cd4O48. Structures were searched with the learned potential PET-MAD, which also proposed the steps, and relaxed on r²SCAN+rVV10's forces at the k-point (¼, ¼, ¼). Values in r²SCAN, PBEsol and LDA are each relaxed again in that functional, on its own lattice, and HSE06's are single points on the r²SCAN+rVV10 structures. Energies, gaps and charges are taken on four k-points that include Γ, after a search for lower electronic states, which also tries spin in the main method, and in the others if the gap is narrow. A gap is between the last filled and the first empty level there, a defect's included. The smooth cutoff is centred at 570 eV, or 510 eV in HSE06. The film is a bulk cell with no surfaces, whose plane is held at this strain from the same composition's stress-free wurtzite phase (positive is tensile). Its height is free. The cations are in one fixed quasi-random arrangement. Coordinations are Hoppe's effective ones, with their weighted bond lengths. The layered structure is the wurtzite's own cell, relaxed with each column's mean buckling held at zero, so it needn't be a minimum. Two cells' levels are lined up by the mean electrostatic potential at their O atoms. There is no vibrational, surface or interface energy.", "known_errors": ["The checks against measurements give mean differences, for r²SCAN+rVV10 unless another method is named. Our marks were set beforehand. A value's is in brackets, and changes between compositions or stresses have to be within 50% of their size, with 80% going the right way.", "The lattice constant a, against AlScN and GaScN films: 0.8% off on 13 values (mark 1%); the changes are 31% off; 9 of 9 go the right way. This met our marks.", "The ratio c/a, against AlScN, AlBN, GaScN and ZnMgO films: 0.9% off on 20 values (mark 1.5%); the changes are 33% off; 12 of 12 go the right way. This met our marks.", "The HSE06 gap, against AlScN, AlBN, AlYN and ZnMgO films: 12% off on 13 values (mark 10%); the changes are 39% off; 7 of 8 go the right way. This missed our marks.", "The dopant's share past which rock salt is lower than wurtzite, against where it first appears in films: 33% off on 4 values (mark 25%). This missed our marks. It's 49% against 35 to 40% in AlScN, 37% against 58% in ZnMgO, and 19% against 30% in AlCrN.", "Other dopants weren't checked, nor the effects of vacancies or strain.", "VASP's r²SCAN+rVV10 differs by 1% on 7 energies (of 339 meV per formula unit on average).", "In undoped crystals, on 33 energies (of 350 meV per formula unit on average), the differences from the RPA are 3% for r²SCAN+rVV10, 5% for r²SCAN, 9% for PBEsol, 6% for LDA and 4% for HSE06.", "A doped cell's stress-free phases are searched twice, the second time harder. So a lower form may remain.", "Another quasi-random arrangement of the dopants changed 36 energies between phases by 5% on average, and 27 meV per formula unit at most."], "energy_over_the_wurtzite_phase_meV_per_formula_unit": {"layered hexagonal (held flat)": {"r²SCAN+rVV10": 367.9, "r²SCAN": 353.0, "PBEsol": 334.4, "LDA": 366.7, "HSE06": 363.0, "methods_agree_on_the_sign": "yes"}}, "lowest_of_these": {"r²SCAN+rVV10": "wurtzite", "r²SCAN": "wurtzite", "PBEsol": "wurtzite", "LDA": "wurtzite", "HSE06": "wurtzite"}, "changes": {"from": "ZnO with Cd on 8.33% of the cation sites, as a (0001) film at 0% biaxial strain", "the layered hexagonal (held flat) phase's energy over the wurtzite phase's, in meV per formula unit": {"r²SCAN+rVV10": 125.7, "r²SCAN": 110.0, "PBEsol": 93.0, "LDA": 104.8, "HSE06": 72.0, "methods_agree_on_the_sign": "yes"}, "the wurtzite phase's gap, in eV": {"r²SCAN+rVV10": -0.05, "r²SCAN": -0.05, "PBEsol": -0.05, "LDA": -0.05, "HSE06": -0.05, "methods_agree_on_the_sign": "yes"}, "the wurtzite phase's last filled and first empty levels, in eV": {"HSE06": [0.11, 0.06]}}, "phases": {"wurtzite": {"search": "PET-MAD relaxed 17 starts, of which 17 kept this phase, and r²SCAN+rVV10 refined 1.", "r²SCAN+rVV10": {"a_A": 3.159, "c_A": 5.4, "c_over_a": 1.709, "mean_u": 0.3642, "least_and_most_buckling_of_a_column_A": [0.64, 0.77], "volume_per_cation_site_A3": 23.33, "by_element": {"Zn": {"coordination": 4.0, "bond_A": 1.952, "bader_charge_e": 1.29}, "Cd": {"coordination": 4.0, "bond_A": 2.148, "bader_charge_e": 1.21}, "O": {"coordination": 3.9, "bond_A": 1.96, "bader_charge_e": -1.28}}, "mean_stress_in_the_plane_GPa": -6.3}, "r²SCAN": {"a_A": 3.169, "c_A": 5.411}, "PBEsol": {"a_A": 3.162, "c_A": 5.413}, "LDA": {"a_A": 3.121, "c_A": 5.353}, "gap_eV": {"r²SCAN+rVV10": 0.99, "r²SCAN": 1.03, "PBEsol": 0.51, "LDA": 0.59, "HSE06": 2.3}}, "layered hexagonal (held flat)": {"r²SCAN+rVV10": {"a_A": 3.159, "c_A": 5.646, "c_over_a": 1.787, "mean_u": 0.5, "least_and_most_buckling_of_a_column_A": [0.0, 0.0], "volume_per_cation_site_A3": 24.4, "by_element": {"Zn": {"coordination": 3.4, "bond_A": 1.897, "bader_charge_e": 1.26}, "Cd": {"coordination": 4.3, "bond_A": 2.186, "bader_charge_e": 1.25}, "O": {"coordination": 3.2, "bond_A": 1.903, "bader_charge_e": -1.26}}, "mean_stress_in_the_plane_GPa": -9.9}, "r²SCAN": {"a_A": 3.169, "c_A": 5.723}, "PBEsol": {"a_A": 3.162, "c_A": 5.731}, "LDA": {"a_A": 3.121, "c_A": 5.616}, "gap_eV": {"r²SCAN+rVV10": 0.98, "r²SCAN": 1.03, "PBEsol": 0.58, "LDA": 0.63, "HSE06": 2.24}, "last_filled_and_first_empty_levels'_shifts_from_the_wurtzite_phase_eV": {"HSE06": [-0.06, -0.13]}}}, "r²SCAN+rVV10_structure_of_the_wurtzite_phase": {"cell_A": [[9.477, 0.0, 0.0], [0.0, 10.943, 0.0], [0.0, 0.0, 10.8]], "fractional_positions": {"Zn": "0.9983 0.0024 0.9998; 0.1648 0.2496 0.9989; 0.0017 0.1676 0.2509; 0.1632 0.4166 0.2459; 0.9960 0.9998 0.4989; 0.1621 0.2513 0.5006; 0.0001 0.1669 0.7484; 0.1610 0.4154 0.7557; 0.9974 0.5011 0.9997; 0.1636 0.7497 0.0002; 0.0010 0.6665 0.2497; 0.1642 0.9162 0.2438; 0.9954 0.4996 0.5003; 0.1612 0.7510 0.4981; 0.0018 0.6646 0.7483; 0.1602 0.9150 0.7550; 0.3321 0.9998 0.9986; 0.5011 0.2447 0.0049; 0.3296 0.1683 0.2465; 0.5017 0.4124 0.2434; 0.5049 0.2469 0.4932; 0.3308 0.1663 0.7532; 0.3285 0.5030 0.0066; 0.4999 0.7502 0.9943; 0.3311 0.6712 0.2472; 0.4994 0.9206 0.2436; 0.5002 0.7540 0.5061; 0.3289 0.6735 0.7539; 0.5038 0.9171 0.7548; 0.6685 0.0013 0.9994; 0.8329 0.2495 0.9989; 0.6702 0.1649 0.2496; 0.8370 0.4120 0.2496; 0.6717 0.9977 0.4986; 0.8338 0.2485 0.4993; 0.6684 0.1618 0.7475; 0.8378 0.4141 0.7504; 0.6713 0.5018 0.0007; 0.8351 0.7519 0.9945; 0.8368 0.9197 0.2482; 0.6735 0.4958 0.5021; 0.8378 0.7516 0.5048; 0.6694 0.6690 0.7477; 0.8358 0.9181 0.7497", "Cd": "0.3328 0.9999 0.5036; 0.5021 0.4107 0.7603; 0.3344 0.5004 0.4977; 0.6668 0.6700 0.2574", "O": "0.0005 0.0042 0.1798; 0.1646 0.2512 0.1791; 0.9992 0.1649 0.4321; 0.1503 0.4116 0.4249; 0.0006 0.0015 0.6803; 0.1671 0.2509 0.6825; 0.9993 0.1675 0.9294; 0.1652 0.4172 0.9365; 0.9978 0.5014 0.1803; 0.1642 0.7497 0.1799; 0.9975 0.6643 0.4312; 0.1513 0.9124 0.4235; 0.0003 0.4992 0.6810; 0.1640 0.7526 0.6797; 0.0002 0.6656 0.9291; 0.1639 0.9165 0.9356; 0.3305 0.0021 0.1811; 0.5015 0.2439 0.1847; 0.3305 0.1815 0.4257; 0.5175 0.4107 0.4247; 0.3311 0.9966 0.7020; 0.4992 0.2329 0.6733; 0.3330 0.1679 0.9342; 0.4982 0.4161 0.9579; 0.3330 0.5014 0.1893; 0.4882 0.7575 0.1729; 0.3339 0.6849 0.4269; 0.5148 0.9119 0.4235; 0.3202 0.5073 0.6952; 0.4988 0.7510 0.6873; 0.3308 0.6672 0.9345; 0.5013 0.9189 0.9349; 0.6694 0.9999 0.1798; 0.8353 0.2472 0.1799; 0.6713 0.1624 0.4305; 0.8349 0.4128 0.4302; 0.6681 0.9960 0.6800; 0.8327 0.2487 0.6812; 0.6665 0.1673 0.9291; 0.8338 0.4154 0.9308; 0.6712 0.4891 0.1793; 0.8471 0.7579 0.1739; 0.6678 0.6661 0.4550; 0.8345 0.9134 0.4294; 0.6799 0.5042 0.6814; 0.8374 0.7523 0.6855; 0.6676 0.6668 0.9307; 0.8337 0.9191 0.9300"}}, "run_times": ["one phase's search with PET-MAD, and its r²SCAN+rVV10 relaxations in our DFT code, 2 runs (96 atoms): 58 to 135 s each on 8 vCPUs (AMD EPYC).", "one phase's r²SCAN+rVV10 relaxations in our DFT code as a clamped film, with starts and steps from PET-MAD (96 atoms): 83 s on 8 vCPUs (AMD EPYC).", "one route's r²SCAN+rVV10 relaxations and elastic bands in our DFT code, with starts and steps from PET-MAD (96 atoms): 3,411 s on 8 vCPUs (AMD EPYC 9755).", "r²SCAN+rVV10 single points in our DFT code, with a search for lower electronic states and Bader charges (96 atoms): 901 s on 8 vCPUs (AMD EPYC 9755).", "the phases, bands and saddle relaxed again in r²SCAN, in our DFT code, with steps from PET-MAD (96 atoms): 1,165 s on 8 vCPUs (AMD EPYC 9755).", "r²SCAN single points in our DFT code, with a search for lower electronic states (96 atoms): 174 s on 8 vCPUs (AMD EPYC 9755).", "the phases, bands and saddle relaxed again in PBEsol, in our DFT code, with steps from PET-MAD (96 atoms): 985 s on 8 vCPUs (AMD EPYC 9755).", "PBEsol single points in our DFT code, with a search for lower electronic states (96 atoms): 548 s on 8 vCPUs (AMD EPYC 9755).", "the phases, bands and saddle relaxed again in LDA, in our DFT code, with steps from PET-MAD (96 atoms): 2,989 s on 8 vCPUs (AMD EPYC 9755).", "LDA single points in our DFT code, with a search for lower electronic states (96 atoms): 554 s on 8 vCPUs (AMD EPYC 9755).", "HSE06 single points in our DFT code, with a search for lower electronic states (96 atoms): 31 s on one H100."]}